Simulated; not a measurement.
{"material": "amorphous SiO₂/largely crystalline HfO₂ with an oxide layer of 75% P and 25% Ga", "family": "dipole layers between amorphous silica and largely crystalline hafnia", "design": {"dopant": "P", "codopant": "Ga", "share": 25}, "added_cations_1e14_per_cm2": {"Ga": 1.81, "P": 5.44}, "method": "Learned potentials made this structure. NEP89 quenched the two films, and PET-MAD relaxed them, and then, with every mass set to 25 u, melted the middle of the stack at 5000 K, held it at 3200 K for 4.5 ps, cooled it to 1400 K in 9 ps and then to 100 K, and relaxed it. r²SCAN at 500 eV (PAW, Γ point, dipole correction) then relaxed it for up to 12 steps, towards 0.12 eV/Å. Atoms tagged 0 stayed where the potentials put them, and those tagged 2 moved as one body. The undoped stacks' and crystalline oxides' values were calculated beforehand in the DFT code, with the same PAW files. A threshold shift is the vacuum step of a blank, which is the same stack with a layer of HfO₂, less this stack's. In trials with P alone, no chain of bonds joined the silica to the hafnia in 3 of 16 cells. The shift of such a cell is that of two separate faces with the oxide between them, and not of a bonded gate stack.", "check_against_measurements": "This method missed its check: for six elements, differences between mean shifts were 0.32 V off, where 0.25 was allowed and predicting no change gives 0.44. That supports a large change's direction, and not its size. The other quantities are unchecked. No measured shift was compared for Ga. No measured shift was compared for P.", "limits": "There is no silicon channel, gate metal or fixed charge, and the layer was put at the interface by hand. The potentials have no explicit long-range electrostatics. PET-MAD's energies favour large dipoles more than r²SCAN's do, so it probably exaggerates differences between layers. The slab's free faces can set its gap. The melt's height is fixed by an assumed volume for each oxide, which the added thickness mostly repeats.", "note": "This is one small glass. Its step scatters from glass to glass by 0.6 to 1.2 V, depending on the layer, so only the mean of many is a prediction. A state's shares are as the DFT code divides it among the atoms, and another division would give other shares.", "zero_of_the_shifts": "The blank only adds HfO₂ to HfO₂, which should shift nothing, yet its vacuum step lies 0.26 ± 0.05 V from that of the stack with no layer, for an unknown cause. So the zero of these shifts is unsure by about that much, and those from the blank were mostly more negative than the measured ones.", "threshold_shift_of_all_cells_V": {"mean": -0.287, "standard_error": 0.1, "cells": 124, "mean_from_the_stack_with_no_layer": -0.021}, "r2SCAN": {"vacuum_step_hafnia_less_silica_eV": -0.89, "slab_gap_eV": 4.049, "highest_filled_state_shares": {"O": 0.95, "Si": 0.0, "Hf": 0.04, "P": 0.01, "Ga": 0.0}, "lowest_empty_state_shares": {"O": 0.38, "Si": 0.0, "Hf": 0.62, "P": 0.0, "Ga": 0.0}, "threshold_shift_V": -0.117, "largest_force_left_eV_per_angstrom": 0.094, "dopants": {"Ga": {"effective_coordination_number": 4.25, "oxygen_bond_angstrom": 1.868, "share_of_its_oxygens_on_Si": 0.11, "share_of_its_oxygens_on_Hf": 0.44}, "P": {"effective_coordination_number": 3.89, "oxygen_bond_angstrom": 1.539, "share_of_its_oxygens_on_Si": 0.09, "share_of_its_oxygens_on_Hf": 0.55}}, "Si_O_Si_bridges": 46, "oxygens_on_one_Si": 4, "O_O_bonds": 0}, "structure_from_the_learned_potentials": {"cell_angstrom": [10.5, 10.5, 30.0], "elements": "O Si O Si O O O O O O Si O Si O O O O Si O Si O O O Si O O Si O O O O Si Si Si O O Si O Si O O O O O O O Si Si Si O Si O Si Si O Si O O O O Si O Si Si O O O O O O Si O O Hf O O Hf Hf Hf Hf O Hf O O Hf O Hf Hf Hf Hf O Hf O O O Hf O O Hf Hf O O O O O O O O O O O Hf Hf O O O O O Hf O Hf Hf O Hf Hf O O O Hf O O O O O O O Hf O O O O O O O P O O O P O O O P Ga O P O O O Ga P P O O O O O O O O", "tags": "01110011101001001010010001100110000011100011000111010000011110111111101121121222211212222111122112211222212212121121222121121112222112111112121111111111111111111111111111", "positions_angstrom": [[3.092, 1.121, 7.619], [1.458, 9.653, 10.822], [5.481, 5.774, 9.567], [6.804, 9.585, 11.099], [2.183, 6.984, 5.828], [3.866, 6.94, 7.868], [2.347, 2.029, 9.778], [1.57, 8.068, 10.937], [3.818, 1.779, 12.098], [9.058, 6.115, 8.537], [4.067, 0.195, 12.128], [5.565, 9.463, 7.46], [1.804, 0.98, 8.584], [10.232, 4.108, 9.208], [3.583, 2.873, 5.805], [0.832, 9.074, 6.466], [0.348, 5.857, 10.704], [8.568, 6.41, 7.026], [1.842, 10.041, 9.313], [7.041, 9.083, 8.022], [3.903, 4.361, 8.102], [2.613, 10.121, 11.846], [1.005, 6.893, 8.139], [4.42, 4.039, 6.588], [9.868, 6.897, 6.137], [6.705, 8.169, 11.889], [9.382, 0.87, 11.504], [9.535, 0.22, 5.458], [8.294, 2.97, 8.087], [0.888, 2.868, 14.673], [5.342, 10.314, 11.207], [8.001, 0.454, 5.991], [0.483, 0.132, 6.193], [3.167, 1.306, 6.014], [6.786, 10.088, 5.253], [8.024, 4.979, 6.404], [2.608, 6.939, 11.377], [5.956, 5.568, 12.061], [5.948, 4.655, 10.659], [7.524, 7.674, 7.268], [7.779, 2.079, 5.812], [0.487, 0.898, 7.64], [7.097, 9.087, 9.604], [1.987, 6.049, 12.581], [7.997, 10.326, 7.52], [5.934, 3.531, 6.794], [3.774, 6.914, 6.224], [8.785, 3.362, 9.558], [3.223, 2.801, 10.954], [4.457, 10.024, 13.614], [7.532, 3.424, 6.736], [2.593, 1.394, 16.589], [3.947, 5.738, 8.975], [5.308, 9.598, 5.863], [4.627, 8.132, 5.512], [0.841, 7.464, 6.615], [4.285, 0.281, 5.446], [9.162, 2.016, 10.372], [7.962, 0.056, 11.667], [10.495, 10.259, 11.101], [10.09, 2.94, 13.736], [4.343, 5.45, 5.76], [0.03, 5.772, 9.114], [5.554, 7.12, 12.292], [7.447, 4.058, 10.336], [10.3, 4.252, 12.748], [2.067, 3.737, 11.562], [2.86, 5.924, 10.112], [9.937, 1.595, 12.821], [1.712, 0.873, 5.381], [1.0, 4.912, 11.911], [4.663, 3.606, 10.66], [3.678, 3.078, 22.74], [6.603, 8.228, 19.43], [9.529, 2.746, 17.199], [8.879, 8.324, 24.695], [7.696, 9.979, 16.626], [10.176, 3.073, 24.323], [2.264, 8.325, 23.222], [4.928, 3.073, 24.325], [6.399, 10.073, 22.933], [6.504, 1.224, 19.137], [4.755, 4.636, 20.68], [8.928, 6.572, 22.737], [9.215, 9.849, 20.591], [8.879, 1.326, 24.695], [10.176, 6.572, 24.323], [10.177, 10.072, 24.324], [7.513, 1.323, 23.219], [1.177, 8.576, 18.76], [5.764, 8.359, 17.404], [3.461, 3.061, 20.639], [2.834, 10.436, 18.708], [8.928, 10.072, 22.738], [3.63, 8.326, 24.698], [6.303, 4.96, 19.517], [7.247, 1.347, 16.981], [3.629, 4.83, 24.699], [2.263, 4.826, 23.223], [3.424, 6.426, 20.647], [4.834, 1.102, 17.78], [0.82, 4.824, 24.745], [3.629, 1.326, 24.698], [8.879, 4.825, 24.696], [1.151, 6.575, 22.934], [0.018, 8.408, 21.175], [8.93, 3.074, 22.737], [6.072, 8.322, 24.743], [0.095, 10.121, 19.232], [6.401, 3.073, 22.934], [4.752, 4.68, 18.046], [4.927, 10.072, 24.324], [7.853, 3.344, 16.209], [7.764, 8.424, 21.023], [6.072, 1.323, 24.746], [0.747, 8.616, 16.813], [1.15, 3.074, 22.936], [1.15, 10.075, 22.935], [7.514, 4.823, 23.22], [8.078, 1.256, 20.793], [2.263, 1.325, 23.224], [10.329, 6.486, 20.658], [2.908, 8.477, 20.941], [7.513, 8.324, 23.22], [3.745, 10.304, 20.66], [2.378, 4.739, 21.157], [5.205, 6.933, 19.91], [3.678, 10.075, 22.74], [4.927, 6.573, 24.323], [6.4, 6.573, 22.933], [3.679, 6.576, 22.739], [7.565, 4.785, 21.076], [9.89, 7.383, 18.834], [0.821, 8.324, 24.747], [5.025, 1.719, 20.458], [2.48, 1.313, 21.168], [8.973, 3.349, 20.642], [10.418, 8.233, 14.44], [10.228, 4.669, 21.343], [0.821, 1.323, 24.747], [8.463, 5.149, 16.408], [6.072, 4.822, 24.745], [2.993, 2.481, 18.75], [1.624, 6.693, 19.705], [5.147, 8.988, 14.504], [7.185, 3.172, 19.022], [8.796, 8.033, 16.473], [7.779, 9.886, 18.688], [10.092, 8.726, 15.774], [0.024, 2.604, 19.452], [3.383, 4.245, 15.915], [8.654, 3.047, 14.476], [3.315, 1.224, 17.934], [1.924, 3.078, 16.1], [5.51, 9.857, 19.888], [10.372, 3.507, 18.216], [5.35, 7.587, 13.888], [5.881, 4.112, 15.895], [4.096, 7.515, 11.704], [8.894, 6.412, 17.589], [4.669, 4.745, 16.539], [4.437, 7.768, 16.924], [6.432, 9.56, 15.027], [9.601, 4.738, 18.824], [9.497, 10.203, 15.844], [3.282, 7.786, 17.853], [1.147, 3.986, 17.524], [4.105, 8.706, 15.652], [4.692, 6.365, 16.24], [7.355, 6.476, 18.643]]}, "structure_after_r2SCAN": {"cell_angstrom": [10.5, 10.5, 30.0], "elements": "O Si O Si O O O O O O Si O Si O O O O Si O Si O O O Si O O Si O O O O Si Si Si O O Si O Si O O O O O O O Si Si Si O Si O Si Si O Si O O O O Si O Si Si O O O O O O Si O O Hf O O Hf Hf Hf Hf O Hf O O Hf O Hf Hf Hf Hf O Hf O O O Hf O O Hf Hf O O O O O O O O O O O Hf Hf O O O O O Hf O Hf Hf O Hf Hf O O O Hf O O O O O O O Hf O O O O O O O P O O O P O O O P Ga O P O O O Ga P P O O O O O O O O", "tags": "01110011101001001010010001100110000011100011000111010000011110111111101121121222211212222111122112211222212212121121222121121112222112111112121111111111111111111111111111", "positions_angstrom": [[3.092, 1.121, 7.619], [1.438, 9.664, 10.829], [5.478, 5.777, 9.568], [6.79, 9.584, 11.104], [2.183, 6.984, 5.828], [3.866, 6.94, 7.868], [2.34, 2.035, 9.774], [1.548, 8.077, 10.944], [3.811, 1.787, 12.101], [9.058, 6.115, 8.537], [4.053, 0.2, 12.138], [5.565, 9.463, 7.46], [1.804, 0.98, 8.584], [10.231, 4.108, 9.192], [3.583, 2.873, 5.805], [0.832, 9.074, 6.466], [0.331, 5.853, 10.702], [8.568, 6.41, 7.026], [1.821, 10.043, 9.315], [7.041, 9.083, 8.022], [3.903, 4.361, 8.102], [2.605, 10.132, 11.83], [1.005, 6.893, 8.139], [4.42, 4.039, 6.588], [9.868, 6.897, 6.137], [6.682, 8.176, 11.899], [9.356, 0.894, 11.535], [9.535, 0.22, 5.458], [8.294, 2.97, 8.087], [0.733, 2.899, 14.774], [5.33, 10.318, 11.217], [8.001, 0.454, 5.991], [0.483, 0.132, 6.193], [3.167, 1.306, 6.014], [6.786, 10.088, 5.253], [8.024, 4.979, 6.404], [2.594, 6.949, 11.38], [5.937, 5.584, 12.073], [5.94, 4.669, 10.675], [7.524, 7.674, 7.268], [7.779, 2.079, 5.812], [0.487, 0.898, 7.64], [7.086, 9.091, 9.605], [1.968, 6.055, 12.577], [7.997, 10.326, 7.52], [5.934, 3.531, 6.794], [3.774, 6.914, 6.224], [8.78, 3.367, 9.562], [3.214, 2.806, 10.958], [4.398, 10.019, 13.623], [7.532, 3.424, 6.736], [2.377, 1.42, 16.718], [3.947, 5.738, 8.975], [5.308, 9.598, 5.863], [4.627, 8.132, 5.512], [0.841, 7.464, 6.615], [4.285, 0.281, 5.446], [9.157, 2.028, 10.382], [7.948, 0.06, 11.659], [10.498, 10.307, 11.139], [9.987, 2.989, 13.778], [4.343, 5.45, 5.76], [0.029, 5.772, 9.112], [5.534, 7.135, 12.328], [7.439, 4.071, 10.332], [10.285, 4.263, 12.758], [2.05, 3.74, 11.558], [2.86, 5.939, 10.11], [9.833, 1.633, 12.87], [1.712, 0.873, 5.381], [0.982, 4.914, 11.918], [4.649, 3.622, 10.664], [3.355, 3.078, 22.895], [6.285, 8.256, 19.554], [9.25, 2.887, 17.245], [8.556, 8.325, 24.849], [7.466, 10.074, 16.777], [9.852, 3.074, 24.478], [1.941, 8.326, 23.377], [4.604, 3.074, 24.479], [6.076, 10.074, 23.087], [6.213, 1.249, 19.321], [4.409, 4.657, 20.712], [8.605, 6.573, 22.892], [8.9, 9.833, 20.768], [8.555, 1.327, 24.849], [9.852, 6.573, 24.477], [9.854, 10.073, 24.478], [7.189, 1.324, 23.374], [0.882, 8.616, 18.96], [5.529, 8.385, 17.494], [3.138, 3.067, 20.796], [2.577, 10.457, 18.838], [8.604, 10.073, 22.892], [3.306, 8.327, 24.853], [6.033, 4.982, 19.645], [7.014, 1.44, 17.057], [3.306, 4.831, 24.854], [1.94, 4.827, 23.378], [3.114, 6.43, 20.792], [4.594, 1.121, 17.939], [0.496, 4.824, 24.9], [3.306, 1.327, 24.852], [8.556, 4.826, 24.85], [0.827, 6.576, 23.089], [-0.303, 8.396, 21.366], [8.606, 3.074, 22.891], [5.749, 8.323, 24.898], [-0.168, 10.162, 19.466], [6.078, 3.074, 23.089], [4.7, 4.619, 18.038], [4.604, 10.073, 24.479], [7.62, 3.404, 16.169], [7.428, 8.427, 21.169], [5.748, 1.324, 24.9], [0.494, 8.697, 17.011], [0.827, 3.074, 23.09], [0.827, 10.076, 23.089], [7.19, 4.824, 23.374], [7.77, 1.246, 20.983], [1.939, 1.325, 23.378], [10.021, 6.49, 20.797], [2.587, 8.501, 21.047], [7.189, 8.325, 23.374], [3.441, 10.321, 20.814], [2.062, 4.748, 21.318], [4.894, 6.959, 20.032], [3.355, 10.075, 22.894], [4.603, 6.573, 24.478], [6.076, 6.574, 23.087], [3.356, 6.577, 22.894], [7.253, 4.799, 21.236], [9.576, 7.48, 19.01], [0.498, 8.324, 24.902], [4.718, 1.74, 20.623], [2.162, 1.318, 21.317], [8.64, 3.333, 20.802], [10.224, 8.31, 14.619], [9.907, 4.664, 21.454], [0.498, 1.323, 24.902], [8.056, 5.222, 16.54], [5.748, 4.823, 24.9], [2.738, 2.498, 18.89], [1.324, 6.699, 19.847], [5.048, 8.989, 14.553], [6.946, 3.173, 19.26], [8.566, 8.083, 16.619], [7.476, 9.937, 18.833], [9.863, 8.79, 15.949], [-0.343, 2.67, 19.529], [3.148, 4.296, 16.026], [8.533, 3.167, 14.47], [3.071, 1.242, 18.074], [1.716, 3.108, 16.242], [5.217, 9.882, 20.067], [10.086, 3.592, 18.305], [5.323, 7.606, 13.918], [5.628, 4.09, 15.776], [4.078, 7.522, 11.725], [8.61, 6.461, 17.73], [4.499, 4.743, 16.545], [4.236, 7.762, 16.958], [6.289, 9.593, 15.13], [9.377, 4.87, 18.877], [9.27, 10.268, 16.01], [3.056, 7.757, 17.844], [0.911, 3.996, 17.657], [3.956, 8.671, 15.64], [4.556, 6.362, 16.284], [7.094, 6.507, 18.821]]}, "run_times": ["melt and quench of 2 cells with the learned potential PET-MAD, 64 runs (170 atoms): 2,056 to 5,456 s each on 4 vCPUs (AMD EPYC, Intel Xeon).", "r²SCAN relaxation, 127 runs (170 atoms): 117 to 1,226 s each on 16 vCPUs (AMD EPYC, Intel Xeon).", "HSE06 single point, 4 runs (170 atoms): 515 to 1,251 s each on 16 vCPUs (AMD EPYC, Intel Xeon)."]}